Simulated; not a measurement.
{"formula": "BaAuO2", "space_group": "P6_3/mmc", "property": "optical response and colour of a metal", "method": {"name": "r²SCAN", "program": "dft", "known_error": "In our tests on 21 metals, its reflectance near 633 nm missed the measured one by 4 percentage points in the median, but by 19 to 28 in copper, TiN and AuAl₂, and in an earlier test by 38 in VN."}, "notes": ["The spectrum is that of independent particles, without local fields or spin–orbit coupling. The free electrons' damping isn't calculated, but taken as 0.1 eV. The transitions between bands are smeared by 0.1 eV, and their lifetimes, which would smooth peaks and dips, are left out.", "A reflectance is a flat surface's at normal incidence, and the colour is that of its mirror reflection in daylight. They and ε are means over polarisations. The film is free-standing and has that mean ε, and the sunlight is AM1.5G. The sphere is far smaller than the wavelength, and a value for a range is a mean over photon energy.", "r²SCAN puts the filled d bands of Au too high, so any transitions from them begin too low, in a true metal by some tenths of an eV. These are the figures of the magnetic order that is given, and can change much with that order. The plasma energy and colour can be far off if the moments are false.", "The lowest plasmon is taken as the first energy at which ε₁ rises through zero with an ε₂ under 2, or under 5 if that zero is sharp. The strongest peak of energy loss can lie far higher.", "The remaining notes are on the crystal's structure and ground state.", "Without a U, r²SCAN can turn an insulating oxide or halide with moments into a metal.", "r²SCAN can give a metal moments that are too large, or that the real one lacks, and can choose the wrong order."], "caution": "The crystal's structure or ground state is in some doubt; see the notes after the results.", "structure": {"cell": {"a": 4.236, "c": 12.025}, "sites": [["Ba", "2a", 0, 0, 0], ["Au", "2c", "1/3", "2/3", 0.25], ["O", "4f", "1/3", "2/3", 0.0911]], "relaxed_in": "r²SCAN", "starting_structure": "a calculated one from the Alexandria database"}, "values": {"unscreened_plasma_energy_of_free_electrons_eV": 1.96, "least_unscreened_plasma_energy_over_polarisations_eV": 1.13, "polarisation_of_plasmon_and_onset": "along c", "lowest_plasmon_eV": 1.15, "interband_onset_eV": 1.6, "width_of_clear_window_above_plasmon_eV": 0.45, "reflectance_percent": {"450 nm": 22, "550 nm": 18, "633 nm": 18, "650 nm": 18}, "permittivity_at_633_nm": {"ε1": 4.7, "ε2": 3.9}, "interband_ε2": {"0.5 eV": 3.5, "0.75 eV": 0.36, "1 eV": 0.03, "1.25 eV": 0.0, "1.5 eV": 0.24, "2 eV": 4.0, "3 eV": 0.22, "5 eV": 4.2}, "colour_CIELAB": {"L*": 50, "a*": 1, "b*": -7, "C*": 7}, "sunlight_absorbed_by_an_opaque_piece_percent": 78, "daylight_through_a_10_nm_film_percent": 70, "width_of_hyperbolic_range_eV": 0.17, "absorption_of_a_small_sphere_in_water_um2_per_um3": {"400 to 700 nm": 13, "700 to 1350 nm": 4.8}, "mean_interband_ε2_from_800_to_2500_nm": 0.38}, "ground_state": {"method": "r²SCAN", "program": "dft", "energy_above_hull_meV_per_atom": 170, "magnetic_order": "ferromagnetic", "kind_of_order_is_decided_in_this_method": false}, "notes_on_the_results": {"notes": ["The free electrons' plasma energy is 1.96 eV (1.1 across c and 3.0 along c). The plasmon is given for light polarised along c, where the crystal conducts best. With the transitions between bands, the lowest plasmon lies at 1.15 eV, where that polarisation's ε₁ rises through zero and ε₂, with the free electrons' part, is 0.59. By axis, the lowest plasmons are: 0.95 eV across c and 1.15 eV along c.", "Up to 8 eV, the mean ε₂ of the transitions between bands has local peaks of 4.1 at 2.1 eV, 4.7 at 5.1 eV and 3.0 at 6.7 eV. For light polarised along c, the ε₂ of the transitions between bands first reaches 1 at 1.60 eV. It stays under 1 from the plasmon up to 1.60 eV, which is a clear window of 0.45 eV.", "At 633 nm, by axis, ε is 3.2 + 1.5i across c and 7.6 + 8.7i along c. Depending on the polarisation, it reflects 11% across c and 34% along c, a contrast of 23 points.", "Between 0.5 and 5 eV, a small sphere of it in water absorbs with its most prominent peak at 0.71 eV, where its cross-section for each volume is 48 μm² per μm³ and ε is −3.4 + 1.0i for the polarisation that absorbs most. The sphere's plasmon needs ε₁ near −3.5 and a small ε₂.", "From 2.78 eV to 2.95 eV the crystal is hyperbolic: ε₁ is negative for one polarisation and positive for another, and in both larger in size than ε₂. The loss matters least at 2.88 eV, where ε is 3.4 + 0.11i across c and −1.4 + 1.1i along c. Its lower end is set by the negative ε₁, and just beyond it ε is −2.2 + 2.2i along c. Its upper end is set by the negative ε₁, and just beyond it ε is −0.60 + 0.63i along c.", "The remaining notes are on the crystal's structure and ground state.", "Another structure of this formula, one from the Materials Project in space group C2/m, lies 116 meV per atom below the crystal.", "The magnetic order is undecided, since the lowest states are too close to rank with confidence.", "Spin–orbit coupling takes the ground state's density of states at the Fermi level from 0.97 to 0.70 per eV per atom. So large a change may come from a sharp peak, and is then unreliable."]}, "run_times": {"this_property": ["r²SCAN single point with independent-particle optics (8 atoms, 576 k-points, 105 bands, k·p interpolation between the k-points, spin-polarised): 46 s on 16 vCPUs (AMD EPYC)."]}}